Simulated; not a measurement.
{"formula": "Mg3Ir2In", "space_group": "Cmmm", "property": "Bader charges", "method": {"name": "r²SCAN, with Bader's analysis of the density", "program": "our DFT code", "known_error": "In our tests on over 100 crystals, our DFT code's and VASP's mean charges of an element differed by 0.01 e in the median, and by about 0.3 e at most, in perchlorates, where our DFT code's match a calculation with all the electrons."}, "notes": ["A Bader charge is not an oxidation state: in a salt it's usually smaller, and in an alloy it also counts how the atoms share the space.", "Our own script averages the atoms' charges, and gives any maximum of the density on a bond between two like atoms of a non-metal or metalloid to those atoms.", "Electrons between the atoms, as in an electride, count as an atom's unless the density has a maximum there.", "The values leave out spin–orbit coupling."], "values": {"mean_charges_e": {"Mg": 1.59, "Ir": -2.04, "In": -0.68}, "mean_basin_volumes_Å3": {"Mg": 5.5, "Ir": 29.0, "In": 24.7}}, "structure": {"cell": {"a": 4.207, "b": 12.126, "c": 3.883}, "sites": [["Mg", "2a", 0, 0, 0], ["Mg", "4i", 0, 0.3215, 0], ["Ir", "4j", 0, 0.1641, 0.5], ["In", "2c", 0.5, 0, 0.5]], "relaxed_in": "r²SCAN", "starting_structure": "a calculated one from the Alexandria database"}, "ground_state": {"method": "r²SCAN", "program": "our DFT code", "energy_above_hull_meV_per_atom": 101, "magnetic_order": "none"}, "run_times": {"this_property": ["Our DFT code, r²SCAN single point with Bader charges (6 atoms, 880 k-points): 22 s on 4 vCPUs (Intel Xeon)."]}}